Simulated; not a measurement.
{"formula": "ScPt2Sn", "space_group": "Fm-3m", "property": "phonon-limited electrical resistivity", "method": {"name": "An attempt at harmonic phonons and their coupling to the electrons by linear response in r²SCAN, without spin–orbit coupling", "program": "dft", "known_error": "In our tests, several metals that have been made had an imaginary phonon in PBEsol, and of the 48 that didn't, three had one in r²SCAN."}, "notes": ["The remaining notes are on the crystal's structure and ground state.", "A real form can lie above another if it is made at high pressure or temperature. DFT can also misrank two forms, as r²SCAN puts rutile above anatase, and hcp Co above bcc."], "caution": "The crystal's structure or ground state is in some doubt; see the notes after the results.", "structure": {"cell": {"a": 6.569}, "sites": [["Sc", "4a", 0, 0, 0], ["Pt", "8c", 0.25, 0.25, 0.25], ["Sn", "4b", 0.5, 0.5, 0.5]], "relaxed_in": "r²SCAN", "starting_structure": "a measured one from the Crystallography Open Database"}, "values": {"resistivity_300K_microohm_cm": null}, "ground_state": {"method": "r²SCAN", "program": "dft", "energy_above_hull_meV_per_atom": 97, "magnetic_order": "none"}, "notes_on_the_results": {"notes": ["No value is given. In r²SCAN it has an imaginary harmonic phonon, of 6.0i meV at q = (0.67, 0.67, 0) in the reciprocal axes of the cell that is given. The crystal may distort, or be held by its atoms' own motion, or the functional may be wrong. In that phonon, Pt has 72% of the atoms' mean square displacement, Sn 16% and Sc 12%. Of the mean square motion between Pt and its nearest neighbours (Sn and Sc), 5% is along the bonds and the rest across them. Spin–orbit coupling is left out, which may matter with Pt.", "The remaining notes are on the crystal's structure and ground state.", "Another structure of this formula, one built by analogy with a form of YPt₂Sn, in space group P6_3/mmc, lies 81 meV per atom below the crystal."]}, "run_times": {"this_property": ["r²SCAN single point (4 atoms, 5×5×5 k-mesh): 3 s on 4 vCPUs (Intel Xeon).", "r²SCAN relaxation, 2 runs (4 atoms): 7 s (8×8×8 k-mesh, 2 steps) and 14 s (14×14×14 k-mesh, 3 steps) on 4 vCPUs (Intel Xeon).", "r²SCAN DFPT electron–phonon coupling with its ground state, Boltzmann resistivity and Eliashberg equations, stopped early after an imaginary phonon (4 atoms, 9×9×9 k-mesh, 3×3×3 q-mesh): 43 s on 16 vCPUs (AMD EPYC).", "Together these used 13 vCPU-minutes."]}}